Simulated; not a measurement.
{"material": "amorphous SiO₂/largely crystalline HfO₂ with an oxide layer of 50% U and 50% Zr", "family": "dipole layers between amorphous silica and largely crystalline hafnia", "design": {"dopant": "U", "codopant": "Zr", "share": 50}, "added_cations_1e14_per_cm2": {"U": 3.63, "Zr": 3.63}, "method": "Learned potentials made this structure. NEP89 quenched the two films, and PET-MAD relaxed them, and then, with every mass set to 25 u, melted the middle of the stack at 5000 K, held it at 3200 K for 4.5 ps, cooled it to 1400 K in 9 ps and then to 100 K, and relaxed it. r²SCAN at 500 eV (PAW, Γ point, dipole correction) then relaxed it for up to 12 steps, towards 0.12 eV/Å. Atoms tagged 0 stayed where the potentials put them, and those tagged 2 moved as one body. The undoped stacks' and crystalline oxides' values were calculated beforehand in the DFT code, with the same PAW files. A threshold shift is the vacuum step of a blank, which is the same stack with a layer of HfO₂, less this stack's.", "check_against_measurements": "This method missed its check: for six elements, differences between mean shifts were 0.32 V off, where 0.25 was allowed and predicting no change gives 0.44. That supports a large change's direction, and not its size. The other quantities are unchecked. No measured shift was compared for U. No measured shift was compared for Zr.", "limits": "There is no silicon channel, gate metal or fixed charge, and the layer was put at the interface by hand. The potentials have no explicit long-range electrostatics. PET-MAD's energies favour large dipoles more than r²SCAN's do, so it probably exaggerates differences between layers. The slab's free faces can set its gap. The melt's height is fixed by an assumed volume for each oxide, which the added thickness mostly repeats.", "note": "This is one small glass. Its step scatters from glass to glass by 0.6 to 1.2 V, depending on the layer, so only the mean of many is a prediction. A state's shares are as the DFT code divides it among the atoms, and another division would give other shares.", "zero_of_the_shifts": "The blank only adds HfO₂ to HfO₂, which should shift nothing, yet its vacuum step lies 0.26 ± 0.05 V from that of the stack with no layer, for an unknown cause. So the zero of these shifts is unsure by about that much, and those from the blank were mostly more negative than the measured ones. This layer's mean shift is negative from the blank and positive from the stack with no layer, so the calculation doesn't show which way it moves a threshold.", "threshold_shift_of_all_cells_V": {"mean": -0.184, "standard_error": 0.067, "cells": 123, "mean_from_the_stack_with_no_layer": 0.084}, "r2SCAN": {"vacuum_step_hafnia_less_silica_eV": -1.167, "slab_gap_eV": 1.359, "highest_filled_state_shares": {"Si": 0.0, "O": 0.96, "Hf": 0.04, "U": 0.0, "Zr": 0.0}, "lowest_empty_state_shares": {"Si": 0.0, "O": 0.13, "Hf": 0.0, "U": 0.86, "Zr": 0.0}, "threshold_shift_V": -1.235, "largest_force_left_eV_per_angstrom": 0.126, "dopants": {"U": {"effective_coordination_number": 4.75, "oxygen_bond_angstrom": 2.035, "share_of_its_oxygens_on_Si": 0.26, "share_of_its_oxygens_on_Hf": 0.53}, "Zr": {"effective_coordination_number": 5.0, "oxygen_bond_angstrom": 2.059, "share_of_its_oxygens_on_Si": 0.23, "share_of_its_oxygens_on_Hf": 0.68}}, "Si_O_Si_bridges": 42, "oxygens_on_one_Si": 12, "O_O_bonds": 0}, "structure_from_the_learned_potentials": {"cell_angstrom": [10.5, 10.5, 30.0], "elements": "Si O O O O O Si Si Si O O Si O O O O Si O Si O O Si Si O O O Si O O Si O O Si Si O Si O Si O O Si Si Si O O O O O Si O O O O O O O O O Si O O O Si O Si O Si O O O Si O Hf Hf Hf O O O O O O O O O O O O Hf Hf Hf O O Hf Hf Hf O Hf Hf O Hf Hf O O O O O Hf O O O Hf Hf O Hf O O O Hf O Hf O O O O O O O O Hf O O O O O O Hf Hf Hf O Hf O O O O O U O O O O O O Zr U Zr O O O O Zr Zr O U O O U O O O O O O", "tags": "1110001011101001010110000001010001111000110010010101001010110110100101012222112221122111111211222121212111221111211122122111122222122121222111221111111111111111111111111111", "positions_angstrom": [[9.536, 4.603, 11.235], [9.001, 5.379, 9.94], [4.45, 10.485, 10.055], [1.648, 9.165, 5.707], [3.771, 7.743, 5.329], [7.476, 1.032, 5.97], [1.184, 8.893, 12.506], [8.667, 5.42, 8.383], [4.251, 6.167, 15.806], [9.165, 6.063, 16.871], [6.087, 4.627, 11.26], [5.131, 8.196, 6.116], [5.655, 6.723, 16.452], [7.151, 5.95, 8.263], [3.136, 3.356, 7.272], [7.301, 6.977, 12.042], [9.757, 3.975, 6.361], [8.391, 4.507, 12.354], [4.71, 3.02, 7.244], [9.485, 10.31, 16.318], [2.062, 4.121, 9.582], [0.182, 9.459, 6.323], [2.316, 7.725, 6.025], [6.136, 0.165, 7.992], [9.752, 8.157, 5.986], [8.655, 4.036, 7.549], [6.038, 0.501, 6.432], [2.21, 9.53, 11.354], [9.465, 2.635, 5.555], [2.553, 3.606, 11.081], [4.958, 1.707, 6.306], [1.26, 6.576, 5.606], [10.224, 6.617, 6.17], [3.741, 9.205, 10.891], [5.859, 2.772, 12.92], [5.601, 3.061, 11.338], [8.866, 7.162, 14.502], [5.891, 5.716, 7.274], [1.317, 1.88, 8.574], [0.708, 3.971, 7.078], [5.483, 1.086, 9.314], [7.052, 5.421, 12.345], [0.189, 0.71, 8.732], [9.818, 6.382, 7.742], [1.611, 2.385, 11.593], [0.458, 9.828, 7.899], [9.933, 0.17, 5.607], [6.313, 1.763, 10.578], [9.016, 1.282, 6.323], [4.023, 2.97, 11.064], [6.062, 6.858, 6.1], [10.475, 0.574, 10.303], [9.345, 1.273, 7.944], [4.539, 5.926, 8.166], [3.692, 7.856, 9.959], [2.402, 7.455, 7.635], [0.209, 5.447, 11.925], [9.585, 5.311, 5.432], [0.106, 1.826, 11.348], [2.63, 4.849, 12.128], [4.741, 8.423, 7.687], [4.574, 8.756, 12.246], [1.504, 5.805, 12.83], [5.104, 2.772, 8.788], [4.739, 8.27, 13.799], [5.697, 9.625, 5.61], [1.774, 3.389, 8.143], [9.858, 3.114, 10.708], [5.662, 4.224, 6.674], [4.307, 4.542, 15.481], [3.788, 7.325, 8.442], [6.303, 8.449, 14.288], [4.434, 4.474, 24.231], [7.934, 9.726, 24.249], [6.184, 1.809, 23.134], [7.934, 0.694, 22.857], [7.768, 1.886, 19.059], [0.97, 1.814, 19.029], [6.185, 8.432, 24.619], [4.435, 3.22, 22.646], [7.937, 8.475, 22.664], [2.716, 2.118, 21.008], [5.414, 0.895, 14.57], [6.182, 5.621, 24.664], [6.18, 0.375, 24.67], [6.171, 7.228, 21.004], [6.216, 1.996, 21.034], [2.119, 9.808, 15.725], [0.891, 3.1, 20.572], [9.468, 6.052, 19.085], [4.444, 4.913, 18.942], [4.434, 0.693, 22.849], [7.958, 3.283, 20.564], [2.838, 6.216, 19.079], [4.433, 9.728, 24.246], [0.933, 0.694, 22.85], [0.934, 4.475, 24.237], [8.051, 8.549, 20.482], [4.436, 8.473, 22.663], [7.83, 2.949, 17.331], [7.932, 4.473, 24.235], [1.342, 5.428, 14.414], [2.684, 0.378, 24.667], [9.559, 2.185, 17.077], [6.182, 4.522, 20.767], [2.887, 7.289, 20.832], [2.685, 7.063, 23.144], [9.68, 3.182, 24.61], [9.837, 4.424, 20.183], [0.848, 6.445, 18.419], [4.5, 8.578, 20.551], [6.126, 5.98, 19.359], [9.687, 8.434, 24.62], [4.28, 3.522, 20.52], [7.752, 7.236, 18.917], [10.1, 8.69, 12.174], [7.934, 5.949, 22.851], [9.683, 1.812, 23.138], [1.062, 8.165, 15.928], [9.685, 7.065, 23.145], [2.686, 5.622, 24.664], [4.544, 2.188, 19.088], [3.991, 10.264, 19.626], [9.116, 9.835, 19.456], [2.369, 4.547, 20.214], [2.685, 3.182, 24.602], [0.929, 3.221, 22.653], [9.685, 0.377, 24.671], [2.684, 1.811, 23.133], [7.933, 3.222, 22.649], [3.214, 2.522, 14.298], [9.684, 5.622, 24.665], [0.935, 5.946, 22.85], [1.46, 10.106, 17.823], [0.934, 8.472, 22.663], [7.462, 6.281, 15.645], [0.934, 9.728, 24.245], [6.184, 7.064, 23.143], [6.182, 3.18, 24.604], [2.826, 1.054, 18.491], [6.168, 1.792, 16.944], [9.623, 2.089, 21.079], [4.435, 5.947, 22.846], [2.684, 8.434, 24.617], [6.626, 5.282, 13.954], [2.034, 3.251, 15.511], [2.969, 6.356, 16.803], [2.977, 2.568, 17.148], [6.906, 4.449, 16.313], [7.775, 4.555, 18.787], [6.337, 9.72, 20.546], [4.601, 7.406, 18.94], [0.665, 6.344, 16.238], [9.713, 1.105, 14.723], [10.128, 0.441, 18.131], [4.177, 6.804, 14.275], [9.882, 1.282, 12.647], [3.914, 9.235, 14.824], [1.278, 9.826, 13.825], [5.981, 0.803, 19.37], [8.355, 8.392, 13.112], [6.336, 9.717, 17.676], [5.872, 3.208, 14.868], [1.807, 7.385, 12.726], [7.698, 2.428, 15.033], [5.733, 10.304, 16.009], [9.476, 7.123, 20.853], [8.354, 10.224, 14.074], [1.247, 1.114, 15.667], [0.998, 4.238, 16.745], [10.462, 2.884, 14.545], [3.803, 0.092, 16.88]]}, "structure_after_r2SCAN": {"cell_angstrom": [10.5, 10.5, 30.0], "elements": "Si O O O O O Si Si Si O O Si O O O O Si O Si O O Si Si O O O Si O O Si O O Si Si O Si O Si O O Si Si Si O O O O O Si O O O O O O O O O Si O O O Si O Si O Si O O O Si O Hf Hf Hf O O O O O O O O O O O O Hf Hf Hf O O Hf Hf Hf O Hf Hf O Hf Hf O O O O O Hf O O O Hf Hf O Hf O O O Hf O Hf O O O O O O O O Hf O O O O O O Hf Hf Hf O Hf O O O O O U O O O O O O Zr U Zr O O O O Zr Zr O U O O U O O O O O O", "tags": "1110001011101001010110000001010001111000110010010101001010110110100101012222112221122111111211222121212111221111211122122111122222122121222111221111111111111111111111111111", "positions_angstrom": [[9.62, 4.564, 11.209], [9.048, 5.338, 9.929], [4.431, 10.487, 10.034], [1.648, 9.165, 5.707], [3.771, 7.743, 5.329], [7.476, 1.032, 5.97], [1.217, 8.836, 12.525], [8.667, 5.42, 8.383], [4.478, 6.047, 15.693], [9.461, 5.735, 16.772], [6.176, 4.584, 11.235], [5.131, 8.196, 6.116], [5.888, 6.634, 16.29], [7.151, 5.95, 8.263], [3.136, 3.356, 7.272], [7.365, 6.915, 12.063], [9.757, 3.975, 6.361], [8.5, 4.48, 12.345], [4.71, 3.02, 7.244], [10.308, 9.862, 16.167], [2.104, 4.084, 9.591], [0.182, 9.459, 6.323], [2.316, 7.725, 6.025], [6.136, 0.165, 7.992], [9.752, 8.157, 5.986], [8.655, 4.036, 7.549], [6.038, 0.501, 6.432], [2.208, 9.51, 11.37], [9.465, 2.635, 5.555], [2.625, 3.553, 11.069], [4.958, 1.707, 6.306], [1.26, 6.576, 5.606], [10.224, 6.617, 6.17], [3.727, 9.202, 10.862], [6.069, 2.702, 12.829], [5.688, 3.017, 11.274], [8.889, 7.102, 14.491], [5.891, 5.716, 7.274], [1.317, 1.88, 8.574], [0.708, 3.971, 7.078], [5.479, 1.069, 9.289], [7.142, 5.354, 12.347], [0.189, 0.71, 8.732], [9.818, 6.382, 7.742], [1.663, 2.349, 11.614], [0.458, 9.828, 7.899], [9.933, 0.17, 5.607], [6.378, 1.717, 10.505], [9.016, 1.282, 6.323], [4.097, 2.903, 11.089], [6.062, 6.858, 6.1], [10.52, 0.536, 10.298], [9.345, 1.273, 7.944], [4.539, 5.926, 8.166], [3.66, 7.851, 9.948], [2.402, 7.455, 7.635], [0.318, 5.385, 11.88], [9.585, 5.311, 5.432], [0.158, 1.773, 11.354], [2.752, 4.821, 12.078], [4.741, 8.423, 7.687], [4.59, 8.706, 12.166], [1.608, 5.735, 12.798], [5.104, 2.772, 8.788], [4.787, 8.179, 13.686], [5.697, 9.625, 5.61], [1.774, 3.389, 8.143], [9.907, 3.057, 10.719], [5.662, 4.224, 6.674], [4.536, 4.422, 15.403], [3.788, 7.325, 8.442], [6.347, 8.437, 14.115], [4.751, 4.044, 24.098], [8.251, 9.296, 24.117], [6.501, 1.379, 23.002], [8.251, 0.264, 22.724], [8.024, 1.55, 18.85], [1.203, 1.53, 18.854], [6.503, 8.002, 24.486], [4.752, 2.791, 22.514], [8.255, 8.045, 22.531], [3.02, 1.682, 20.774], [5.682, 0.67, 14.347], [6.499, 5.191, 24.531], [6.498, -0.055, 24.538], [6.491, 6.82, 20.881], [6.596, 1.562, 20.928], [2.259, 9.59, 15.77], [1.181, 2.744, 20.454], [9.774, 5.673, 18.993], [4.744, 4.546, 18.838], [4.751, 0.263, 22.716], [8.274, 2.863, 20.439], [3.138, 5.849, 18.99], [4.751, 9.298, 24.114], [1.251, 0.265, 22.717], [1.251, 4.045, 24.104], [8.346, 8.14, 20.358], [4.754, 8.043, 22.53], [8.068, 2.701, 17.191], [8.25, 4.043, 24.102], [1.505, 5.251, 14.351], [3.001, -0.052, 24.534], [9.686, 1.695, 16.821], [6.49, 4.107, 20.64], [3.193, 6.905, 20.721], [3.003, 6.634, 23.011], [9.998, 2.752, 24.477], [10.146, 4.046, 20.092], [1.142, 6.115, 18.367], [4.811, 8.188, 20.437], [6.434, 5.585, 19.255], [10.004, 8.004, 24.487], [4.592, 3.155, 20.394], [8.036, 6.86, 18.769], [10.124, 8.673, 12.236], [8.252, 5.519, 22.718], [10.0, 1.382, 23.006], [1.415, 7.826, 15.754], [10.003, 6.635, 23.012], [3.003, 5.192, 24.532], [4.943, 1.828, 18.977], [4.334, 9.899, 19.528], [9.372, 9.444, 19.296], [2.685, 4.165, 20.127], [3.002, 2.752, 24.469], [1.247, 2.792, 22.52], [10.002, -0.053, 24.538], [3.001, 1.381, 23.0], [8.251, 2.792, 22.517], [3.749, 2.334, 14.361], [10.001, 5.192, 24.532], [1.253, 5.516, 22.718], [1.819, 9.784, 17.858], [1.252, 8.042, 22.53], [7.695, 6.045, 15.671], [1.251, 9.298, 24.113], [6.502, 6.634, 23.01], [6.5, 2.75, 24.471], [3.138, 0.793, 18.504], [6.395, 1.667, 16.648], [9.927, 1.674, 20.926], [4.753, 5.517, 22.713], [3.001, 8.004, 24.484], [6.757, 5.145, 13.962], [2.412, 3.032, 15.509], [3.238, 6.123, 16.751], [3.257, 2.411, 17.212], [7.044, 4.256, 16.354], [8.115, 4.192, 18.697], [6.645, 9.3, 20.455], [4.918, 7.029, 18.835], [0.957, 6.065, 16.206], [10.07, 0.869, 14.691], [10.431, 0.09, 18.052], [4.308, 6.689, 14.176], [9.918, 1.138, 12.62], [4.004, 9.117, 14.755], [1.34, 9.786, 13.847], [6.302, 0.376, 19.299], [8.358, 8.362, 13.155], [6.685, 9.572, 17.472], [6.054, 3.028, 14.78], [1.852, 7.332, 12.73], [7.924, 2.459, 14.841], [5.958, 10.141, 15.822], [9.774, 6.734, 20.726], [8.414, 10.129, 14.375], [1.659, 1.022, 15.707], [1.252, 3.956, 16.686], [10.834, 2.618, 14.451], [4.105, -0.081, 16.818]]}, "run_times": ["melt and quench of 2 cells with the learned potential PET-MAD, 64 runs (172 atoms): 4,223 to 6,069 s each on 4 vCPUs (AMD EPYC).", "r²SCAN relaxation, 127 runs (172 atoms): 439 to 5,403 s each on 16 vCPUs (AMD EPYC, Intel Xeon).", "HSE06 single point, 4 runs (172 atoms): 706 to 1,193 s each on 16 vCPUs (AMD EPYC, Intel Xeon)."]}